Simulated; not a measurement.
{"material": "amorphous Hf₆₀Y₃₄Si₆ oxide", "nominal_atomic_percent": {"Hf": 21.2, "O": 64.66, "Si": 2.12, "Y": 12.01}, "how_its_cells_were_made": "The learned potential PET-MAD-S 1.6 cooled 6 melts of about 99 atoms (starting temperature 4200 to 4500 K) at 92 to 99 K/ps, with its pressure corrected to DFT's, to 45% of their starting temperature, and then to 300 K in a few ps. VASP, in r²SCAN+rVV10 without spin, then relaxed each glass's atoms and volume at 0 K. Springs kept the hot anions from pairing. So fast a quench leaves more disorder than a real glass has, and the composition may really crystallise or unmix.", "cell": "Number 6 of 6. One cell's values scatter about the glass's.", "atoms_in_the_cell": {"Hf": 21, "O": 64, "Si": 2, "Y": 12}, "structure": {"method": "A learned potential's quench, last relaxed in r²SCAN+rVV10 by our DFT code.", "cubic_cell_side_angstrom": 10.922, "positions_angstrom": {"Hf": [[2.47, 6.05, 4.89], [2.64, 10.52, 0.78], [9.08, 7.76, 4.65], [0.29, 6.45, 2.61], [8.06, 1.12, 0.32], [9.84, 0.02, 6.41], [7.83, 6.03, 7.29], [0.86, 9.55, 4.12], [5.29, 2.0, 1.59], [10.43, 9.4, 1.1], [1.96, 6.73, 10.71], [2.96, 3.46, 9.78], [6.12, 4.68, 10.77], [0.31, 5.19, 7.72], [4.06, 9.23, 6.37], [6.29, 0.84, 6.02], [5.31, 1.16, 9.07], [0.26, 0.69, 9.15], [5.46, 3.86, 4.91], [10.76, 3.44, 0.09], [3.61, 0.77, 4.19]], "O": [[8.56, 4.25, 6.6], [5.27, 10.53, 7.74], [7.39, 4.91, 9.12], [10.25, 8.54, 2.98], [9.47, 3.19, 4.15], [9.62, 1.78, 9.79], [3.74, 2.86, 0.66], [5.96, 5.31, 6.45], [0.89, 2.58, 1.6], [3.61, 2.04, 8.48], [0.29, 7.51, 0.77], [1.36, 7.57, 4.08], [7.58, 8.13, 3.41], [2.0, 1.97, 4.21], [10.22, 5.14, 1.26], [3.21, 6.93, 9.26], [4.3, 1.75, 5.81], [6.64, 0.55, 1.54], [7.87, 10.5, 6.43], [6.37, 2.09, 7.6], [0.83, 10.33, 10.6], [1.26, 4.98, 3.63], [4.52, 2.65, 3.35], [4.65, 4.52, 9.33], [8.82, 8.6, 0.31], [1.71, 6.44, 6.71], [10.48, 8.97, 5.72], [0.73, 0.96, 7.24], [2.55, 10.12, 5.01], [7.48, 6.03, 0.78], [1.65, 4.72, 10.85], [7.35, 0.28, 9.54], [4.05, 5.42, 3.44], [5.16, 10.35, 4.99], [6.74, 2.34, 4.84], [2.11, 4.28, 8.09], [6.68, 5.1, 3.95], [6.42, 2.48, 10.38], [3.49, 4.42, 5.74], [4.96, 7.67, 2.51], [1.16, 10.36, 2.3], [9.57, 6.09, 3.75], [2.9, 8.67, 0.36], [3.89, 7.45, 5.37], [6.41, 3.66, 1.63], [0.18, 3.72, 6.26], [10.08, 4.42, 9.26], [9.46, 0.18, 1.45], [2.45, 6.5, 1.83], [0.45, 6.8, 9.21], [4.05, 0.1, 10.36], [10.07, 10.03, 8.25], [4.64, 5.79, 0.73], [7.57, 7.51, 5.95], [9.92, 6.46, 6.79], [9.06, 2.78, 1.21], [3.84, 0.42, 2.2], [6.12, 8.7, 10.23], [1.26, 2.24, 9.93], [5.19, 7.96, 7.56], [9.19, 1.93, 6.58], [10.53, 0.22, 4.53], [8.31, 7.38, 8.68], [2.57, 9.27, 7.7]], "Si": [[4.06, 6.4, 2.1], [9.6, 3.3, 5.75]], "Y": [[6.82, 8.19, 1.25], [5.94, 7.07, 4.51], [7.33, 9.27, 8.44], [0.6, 8.27, 7.6], [10.44, 1.62, 2.89], [2.31, 2.56, 6.57], [4.09, 5.82, 7.6], [8.16, 2.94, 8.46], [4.18, 8.87, 9.42], [2.54, 3.53, 2.61], [8.29, 4.53, 2.54], [9.31, 6.52, 10.42]]}}, "density": {"method": "The volume that VASP's r²SCAN+rVV10 gave after the learned potential's quench.", "known_error": "It was 4% from the measured density (root mean square) in 45 oxide glasses and dense films.", "g_per_cm3": 7.51}, "thermal_conductivity": {"method": "Calculated by the harmonic theory of Allen and Feldman, in r²SCAN+rVV10 without spin, by our plane-wave PAW DFT code. That relaxed the cell's atoms again at its volume, to 0.003 eV/Å, and found its force constants by perturbation theory, at 500 eV and Γ. They were interpolated to 4×4×4 wavevectors, with the long-ranged forces of the Born charges. A mode's diffusivity sums its couplings to the others by the heat flux, and we gave that sum's delta function a Gaussian's standard deviation of 1.1 meV, which is four spacings of the lower half of the modes. The modes have Bose–Einstein statistics, and the structure is frozen at every temperature. Anharmonicity, the long free paths of sound waves, any electrons' heat and a film's interfaces are left out.", "known_error": "It usually reads low, and it failed its check on films. For about 55 bulk oxide glasses at room temperature, it gave a median 0.8 of the measured value, and 0.65 to 1.1 for eight in ten. About a quarter of those were measured as diffusivities, which we multiplied by our own heat capacities. For 19 oxide and nitride films the median was 0.8 too, but that range was 0.5 to 1.6, and it predicted the changes between one laboratory's films no better than assuming none. In–Zn and In–Ga–Zn oxides read 0.45 to 0.75, and no oxide of Hf or Zr could be checked. Other temperatures are nearly unchecked, and the cold values can be much lower still, as Si₃N₄'s was at 100 K.", "at_300_k_w_per_m_k": 0.79, "along_x_y_and_z_at_300_k_w_per_m_k": [0.792, 0.747, 0.831], "by_temperature_w_per_m_k": {"100 K": 0.415, "150 K": 0.562, "200 K": 0.667, "250 K": 0.739, "300 K": 0.79, "400 K": 0.851, "500 K": 0.885, "600 K": 0.905}}, "dielectric_response": {"method": "Perturbation theory in r²SCAN+rVV10 by our DFT code, on a shifted 2×2×2 mesh, with the ions' part from the harmonic modes at Γ. One soft mode can dominate that part in a cell.", "known_error": "These weren't themselves checked against measurements. In 356 oxide cells both constants were a median 2% above those of a method in VASP, whose static constant erred by about 25% against measured oxides. That one was 1.6 to 1.8 times too high for five of nine films with much La or Zr, and only 0.4 to 0.6 of the four highest measured constants, those of Nb₂O₅, SrTa₂O₆, LaLuO₃ and a bismuth borate.", "electronic_dielectric_constant": 4.01, "static_dielectric_constant": 20.4, "mean_born_charges_e": {"Hf": 4.88, "O": -2.43, "Si": 3.42, "Y": 3.85}}, "run_times": ["r²SCAN+rVV10 relaxation, perturbation theory with a field and Allen–Feldman sums in our DFT code (99 atoms): 750 s on 16 vCPUs (AMD EPYC)."]}